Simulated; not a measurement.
{"formula": "BiSb3Te6", "space_group": "R3m", "property": "quasiparticle band gap", "method": {"name": "G₀W₀ from r²SCAN, without phonons or spin–orbit coupling", "program": "dft", "known_error": "In our tests on nine simple compounds of Tl, Pb or Bi, G₀W₀ from r²SCAN was 0.7 eV too wide on average without spin–orbit coupling."}, "notes": ["Spin–orbit coupling on Bi, Sb and Te can narrow the gap by tenths of an eV or more where their p or d states form a band edge, above all a degenerate one.", "The DFT code gives the quasiparticle levels, and our own scripts extrapolate them in plane waves and k-points and interpolate them onto a denser mesh of k-points.", "The remaining notes are on the crystal's structure and ground state.", "The ground state's two gaps alone don't show whether spin–orbit coupling has inverted the bands."], "caution": "Some of these results are doubtful; see the notes after them.", "values": {"band_gap_eV": 0.56, "gap_type": "direct", "valence_top_at": "Γ", "conduction_bottom_at": "Γ", "least_direct_gap_eV": 0.56, "numerical_error_eV": 0.05, "quasiparticle_weight_at_valence_top": 0.76, "quasiparticle_weight_at_conduction_bottom": 0.77, "gap_between_the_same_states_in_r²SCAN_eV": 0.41, "gap_between_the_same_states_with_bare_exchange_eV": 3.6, "band_gap_with_spin_orbit_eV": null}, "measured": ["Measured on Bi(SbTe2)3 (alloy, R-3m): band gap 0.17 eV (FTIR absorption edge)."], "structure": {"cell": {"a": 4.31, "c": 62.267}, "sites": [["Bi", "3a", 0, 0, 0], ["Sb", "3a", 0, 0, 0.1034], ["Sb", "3a", 0, 0, 0.4999], ["Sb", "3a", 0, 0, 0.6017], ["Te", "3a", 0, 0, 0.1937], ["Te", "3a", 0, 0, 0.2999], ["Te", "3a", 0, 0, 0.4097], ["Te", "3a", 0, 0, 0.6949], ["Te", "3a", 0, 0, 0.8017], ["Te", "3a", 0, 0, 0.9081]], "relaxed_in": "r²SCAN+rVV10", "starting_structure": "a calculated one from the Materials Project"}, "ground_state": {"method": "r²SCAN+rVV10", "program": "dft", "energy_above_hull_meV_per_atom": 0, "band_gap_eV": 0.39, "band_gap_with_spin_orbit_eV": 0.07, "magnetic_order": "none"}, "notes_on_the_results": {"notes": ["G₀W₀ starts from r²SCAN without rVV10, whose gap on this structure is 0.41 eV.", "On 49 k-points, with the screening and the empty bands cut off at 100 eV, G₀W₀'s gap is an unconverged 0.47 eV. Extrapolating the mesh, from 25 and 49 points, changes that by +0.01 eV. Extrapolating the basis, by runs with harder PAW files and cutoffs of up to 260 eV on a coarser mesh, and by a remainder that is fitted to higher cutoffs in small cells, changes it by +0.08 eV. The numerical error is about ±0.05 eV, mostly from the basis.", "The gap with spin–orbit coupling isn't given as a value. The coupling leaves r²SCAN with a least direct gap of 0.17 eV, too narrow to rule out an inversion of the bands. Adding its shifts all the same would leave 0.24 eV, which may be far out. If the bands are inverted, the shifts go to the wrong states, and that figure is too wide by about twice r²SCAN's inverted gap."]}, "run_times": {"this_property": ["G₀W₀@r²SCAN quasiparticle energies with their ground state, 3 runs (10 atoms): from 32 s (25 k-points, 836 bands, 100 eV screening cutoff) to 75 s (4 k-points, 3,270 bands, 260 eV screening cutoff) on 16 vCPUs (AMD EPYC), summing to 3.0 min.", "G₀W₀@r²SCAN quasiparticle energies with their ground state, 3 runs (10 atoms, 4 k-points): from 16 s (836 bands, 100 eV screening cutoff) to 71 s (1,698 bands, 165 eV screening cutoff) on 4 vCPUs (AMD EPYC), summing to 1.9 min.", "r²SCAN+rVV10 single point with band energies, 2 runs (10 atoms, 100 k-points): 16 s (bands at 11 k-points) and 17 s (bands at 2 k-points) on 4 vCPUs (AMD EPYC).", "r²SCAN single point, 2 runs (10 atoms): 10 s (49 k-points) and 19 s (169 k-points) on 4 vCPUs (AMD EPYC).", "r²SCAN single point with band energies, 4 runs (10 atoms): from 12 s (100 k-points, bands at 3 k-points) to 29 s (100 k-points, bands at 48 k-points) on 4 vCPUs (AMD EPYC), summing to 73 s.", "r²SCAN+SOC single point with band energies, 2 runs (10 atoms, 49 k-points): 18 s (bands at 8 k-points) and 2.3 min (with a search for the band edges over many further k-points) on 16 vCPUs (AMD EPYC).", "Together these used 1.8 vCPU-hours."]}}